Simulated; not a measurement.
{"property": "XPS core-level shifts at a defect", "host": "wurtzite AlN", "formula": "AlN", "space_group": "P6_3mc", "defect": "Ga on a site of Al next to Mg on a site of Al", "symbol": "Ga_Al–Mg_Al(-1)", "charge": -1, "series": ["Core-level shifts of Mg in wurtzite AlN", "Core-level shifts of Ga in wurtzite AlN", "Core-level shifts of the host's atoms around a guest on a site of Al next to Mg on a site of Al in wurtzite AlN"], "method": "Every value is calculated by DFT, and not measured, in the plane-wave PAW program VASP 6.6.1. The cell has 160 sites, on a lattice from r²SCAN in our DFT code, with one mean-value k-point, a cutoff of 410 eV, a finer grid for the density than usual and the PAW files Al_GW, Ga_d_GW, Mg_GW and N. The start is the lowest state of this charge in an earlier search of many sites, shapes and spins, in r²SCAN and HSE06. Its relaxation is in the meta-GGA r²SCAN, as a closed shell. That state's bonds, charges and core levels are used to choose at most three atoms, within 5.5 Å of the defect. On that structure, r²SCAN, the screened hybrid HSE06 and the GGA PBEsol give each one's binding energy as the difference of two total energies (ΔSCF), without and with a whole core hole. Its electron leaves the cell, the valence electrons relax, and the atoms and the other core electrons are held. The hole has no spin, and there is no spin–orbit coupling. Such an energy holds a constant of the PAW file, so only its shift is given, from a reference in the same supercell. Our own code aligns each cell with the perfect one by its far atoms' core levels, and takes out the potential of a charged defect's images, as Kumagai and Oba's point charges (Phys. Rev. B 89, 195205) in the crystal's calculated static permittivity. Bader charges are from critic2, with the smooth valence density summed in the whole density's basins, so they can differ from all-electron ones. The warm-ups start from neutral atoms' density, which in a charged cell draws a harmless warning from VASP's mixer (BRMIX).", "definitions": "A positive shift is to a higher binding energy. It's that between two peaks of one sample, with one Fermi level, in the limit of few defects. A defect that moves the Fermi level also moves all the peaks together, which isn't counted. A charged defect's own potential is counted, with no screening by free carriers or by a nearby defect of the other sign. The initial-state part is from the Kohn–Sham core level in the ground state, and the screening part is the rest, which is negative where the electrons screen the hole better than at the reference. The final state is the one that an SCF with a closed shell reached, and there are no satellites, widths or intensities. Few atoms lie beside a dilute defect, so a shift doesn't show that its peak could be seen. A small v is a vacancy.", "lab_check": "This method missed its lab check, whose mark was a mean miss of 25%. On 36 shifts of a host's atom with one or two known bonds changed, r²SCAN's mean miss was 0.63 eV, or 56% of the measured shifts' mean size (59% in HSE06 and 52% in PBEsol). Of the 34 that were measured at 0.3 eV or more, it gave 33 the right sign and 1 almost no shift, but it gave the smaller shift of Si–H in silicon the wrong sign. All are lines of O, C, Si, Ge or As, so no metal's line was checked, and none was measured at a lone defect in a bulk crystal. They are of the same bond at a surface, at an interface or in a film, where its strain, screening and charge differ. Our shift was too large in 13 of the 14 where our defect was charged (mostly O–H), and too small in 15 of the 22 where it was neutral. On 6 shifts between two forms of a guest, mostly in heavily doped or implanted samples, r²SCAN's mean miss was 2.55 eV (89%), with every sign right. Most of that miss is from two shifts in SiO₂ between forms of opposite charge, which it made about 2.5 times too large.", "known_error": "In our tests in r²SCAN, a cell about twice as large moved 35 shifts at 16 charged defects by a mean 0.02 eV (1.5% of their mean size) and at most 0.08, and 12 shifts at 6 neutral ones by a mean 0.04 eV (6%) and at most 0.15, at a deep defect in silicon. A cutoff of 600 eV with harder PAW files for the light elements moved 20 shifts by a mean 0.01 eV (0.7%). Like atoms' core levels in the perfect cells differ by up to 0.04 eV, and mostly by under 0.01, so a shift of under 0.1 eV means little. Searching 61 defects again, with three times the random moves, found a lower state at 7 of their 183 stable charges (4%).", "notes": ["In our test on one pair of gas molecules, the frozen core of this PAW file for Mg made the Mg 2p shift 13% larger than all-electron ΔSCF's in PySCF."], "lines": [{"line": "Mg 2p", "atom": "Mg1", "which": "the defect's own Mg", "neighbours_in_r²SCAN": "4 N at 2.01 to 2.05 Å", "Bader_charge_in_r²SCAN_e": 1.61, "against": "the line of Mg_Al(-1) in the same crystal", "shift_eV": {"r²SCAN": -0.01, "HSE06": -0.01, "PBEsol": -0.01}, "agreement_between_methods": "The three methods agree that it's within 0.1 eV of zero. They span 0.00 eV.", "parts_in_r²SCAN_eV": {"initial_state": -0.01, "screening": 0.0}, "alignment_and_images_included_in_r²SCAN_eV": 0.01, "reference_sites_in_r²SCAN": [{"neighbours": "4 N at 2.02 to 2.05 Å", "Bader_charge_e": 1.61}]}, {"line": "Ga 2p", "atom": "Ga2", "which": "the defect's own Ga", "neighbours_in_r²SCAN": "4 N at 1.91 to 1.96 Å", "Bader_charge_in_r²SCAN_e": 1.59, "against": "the line of Ga_Al(0) in the same crystal", "shift_eV": {"r²SCAN": -0.59, "HSE06": -0.59, "PBEsol": -0.57}, "agreement_between_methods": "The three methods agree on the sign. They span 0.02 eV, or 3% of their mean size.", "parts_in_r²SCAN_eV": {"initial_state": -0.58, "screening": -0.01}, "alignment_and_images_included_in_r²SCAN_eV": -0.43, "reference_sites_in_r²SCAN": [{"neighbours": "4 N at 1.94 to 1.95 Å", "Bader_charge_e": 1.6}]}, {"line": "N 1s", "atom": "N3", "which": "the N whose bonds the defect changes most, or one of several such, which is on or near a site of its own, 1.9 Å from the nearest part of the defect", "neighbours_in_r²SCAN": "2 Al at 1.83 Å, 1 Ga at 1.91 Å and 1 Mg at 2.01 Å", "Bader_charge_in_r²SCAN_e": -2.17, "against": "the line of N in the perfect crystal", "shift_eV": {"r²SCAN": -1.09, "HSE06": -1.1, "PBEsol": -1.03}, "agreement_between_methods": "The three methods agree on the sign. They span 0.07 eV, or 7% of their mean size.", "parts_in_r²SCAN_eV": {"initial_state": -0.96, "screening": -0.13}, "alignment_and_images_included_in_r²SCAN_eV": -0.42, "reference_sites_in_r²SCAN": [{"neighbours": "4 Al at 1.89 to 1.90 Å", "Bader_charge_e": -2.41}]}], "structure_in_r²SCAN": {"shape": "One Mg lies on a 4-fold site of Al, with 4 N at 2.01 to 2.05 Å. One Ga lies on a 4-fold site of Al, with 4 N at 1.91 to 1.96 Å. Those two atoms are 3.06 Å apart.", "largest_force_eV_per_Å": 0.02, "triplet_above_the_closed_shell_at_this_structure_and_k_point_eV": 5.51, "nearest_and_most_shifted_atoms": {"columns": "atom, x, y and z (Å from the defect's middle), Bader charge (e), and initial-state shift (eV; Al 2p, Ga 2p, Mg 2p and N 1s) from its own site in the perfect crystal, or for one of the defect's own atoms from its reference", "rows": ["Mg1 -0.786 -0.455 1.233 +1.61 -0.01", "Ga2 0.786 0.455 -1.233 +1.59 -0.58", "N3 0.888 0.514 0.672 -2.17 -0.96", "N4 2.378 -0.478 -1.879 -2.22 -0.28", "N5 -0.820 -0.474 -1.853 -2.22 -0.25", "N6 0.777 2.301 -1.878 -2.22 -0.28", "N7 -2.442 0.516 0.603 -2.39 -1.18", "N8 -0.776 -2.376 0.601 -2.39 -1.17", "N9 -0.779 -0.450 3.279 -2.39 -1.07", "Al10 2.345 -0.442 1.241 +2.41 -0.66", "Al11 0.792 2.255 1.241 +2.41 -0.65", "Al12 -2.353 0.458 -1.246 +2.41 -0.64", "Al13 -0.781 -2.267 -1.247 +2.41 -0.64", "Al14 -2.325 0.448 3.734 +2.41 -0.56", "Al15 -0.776 -2.238 3.735 +2.41 -0.55", "Al16 0.772 0.447 3.730 +2.41 -0.55"]}, "references": {"Ga_Al(0)": "One Ga lies on a 4-fold site of Al, with 4 N at 1.94 to 1.95 Å.", "Mg_Al(-1)": "One Mg lies on a 4-fold site of Al, with 4 N at 2.02 to 2.05 Å."}, "primitive_cell_Å": ["3.1071 0.0000 0.0000", "-1.5536 2.6908 0.0000", "0.0000 0.0000 4.9789"], "supercell_matrix": [[-4, 0, 0], [1, -2, 2], [2, 5, 0]], "nearest_image_Å": 12.4}, "run_times": ["r²SCAN relaxation in VASP, with core levels and a triplet's single point, 3 runs (160 atoms): 436 to 936 s each on 16 vCPUs (AMD EPYC, Intel Xeon).", "r²SCAN relaxation of the perfect cell in VASP, with core levels (160 atoms): 212 s on 16 vCPUs (AMD EPYC).", "r²SCAN single point in VASP, and its Bader charges in critic2, 4 runs (160 atoms): 343 to 603 s each on 16 vCPUs (AMD EPYC, Intel Xeon).", "r²SCAN single points without a core hole and with each, in VASP, from a semilocal warm-up, 4 runs (160 atoms): 349 to 1,132 s each on 16 vCPUs (AMD EPYC, Intel Xeon).", "HSE06 single point without a core hole, in VASP, from a semilocal warm-up, 4 runs (160 atoms): 625 to 754 s each on 16 vCPUs (AMD EPYC, Intel Xeon).", "HSE06 single point with a core hole, in VASP, from a semilocal warm-up, 6 runs (160 atoms): 332 to 875 s each on 16 vCPUs (AMD EPYC, Intel Xeon).", "PBEsol single points without a core hole and with each, in VASP, from a semilocal warm-up, 4 runs (160 atoms): 110 to 463 s each on 16 vCPUs (AMD EPYC).", "PBEsol single point without a core hole, in VASP, from a semilocal warm-up (160 atoms): 184 s on 16 vCPUs (AMD EPYC)."]}